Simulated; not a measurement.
{"formula": "LiRh4In3", "space_group": "I4/mmm", "property": "optical response and colour of a metal", "method": {"name": "r²SCAN", "program": "dft", "known_error": "In our tests on 21 metals, its reflectance near 633 nm missed the measured one by 4 percentage points in the median, but by 19 to 28 in copper, TiN and AuAl₂, and in an earlier test by 38 in VN."}, "notes": ["The spectrum is that of independent particles, without local fields or spin–orbit coupling. The free electrons' damping isn't calculated, but taken as 0.1 eV. The transitions between bands are smeared by 0.1 eV, and their lifetimes, which would smooth peaks and dips, are left out.", "A reflectance is a flat surface's at normal incidence, and the colour is that of its mirror reflection in daylight. They and ε are means over polarisations. The film is free-standing and has that mean ε, and the sunlight is AM1.5G. The sphere is far smaller than the wavelength, and a value for a range is a mean over photon energy.", "The lowest plasmon is taken as the first energy at which ε₁ rises through zero with an ε₂ under 2, or under 5 if that zero is sharp. The strongest peak of energy loss can lie far higher. Over 8 eV ε₁ often grazes zero, so the plasmon can be many eV wide, and another zero could have counted. Its energy hasn't been tested against measurement."], "structure": {"cell": {"a": 4.465, "c": 12.524}, "sites": [["Li", "2a", 0, 0, 0], ["Rh", "8g", 0, 0.5, 0.1235], ["In", "2b", 0, 0, 0.5], ["In", "4e", 0, 0, 0.2447]], "relaxed_in": "r²SCAN", "starting_structure": "a calculated one from the Alexandria database"}, "values": {"unscreened_plasma_energy_of_free_electrons_eV": 5.42, "polarisation_of_plasmon_and_onset": "none, as they are those of the mean ε", "lowest_plasmon_eV": 12.49, "interband_onset_eV": null, "reflectance_percent": {"450 nm": 53, "550 nm": 55, "633 nm": 53, "650 nm": 53}, "permittivity_at_633_nm": {"ε1": -0.37, "ε2": 19}, "interband_ε2": {"0.5 eV": 15, "0.75 eV": 18, "1 eV": 19, "1.25 eV": 22, "1.5 eV": 20, "2 eV": 19, "3 eV": 10, "5 eV": 4.9}, "plasmonic_quality_−ε1/ε2_at_633_nm": 0.02, "colour_CIELAB": {"L*": 79, "a*": -2, "b*": 2, "C*": 3}, "sunlight_absorbed_by_an_opaque_piece_percent": 42, "daylight_through_a_10_nm_film_percent": 25, "width_of_hyperbolic_range_eV": 0.0, "absorption_of_a_small_sphere_in_water_um2_per_um3": {"400 to 700 nm": 19, "700 to 1350 nm": 6.7}, "mean_interband_ε2_from_800_to_2500_nm": 19}, "ground_state": {"method": "r²SCAN", "program": "dft", "energy_above_hull_meV_per_atom": 1, "magnetic_order": "none"}, "notes_on_the_results": {"notes": ["The mean ε₁ first rises through zero at 1.84 eV, but with an ε₂ of 19 that is too damped to count as a plasmon. The lowest zero that is sharp, or has little loss, is the plasmon at 12.49 eV.", "Up to 8 eV, the mean ε₂ of the transitions between bands has local peaks of 22 at 1.3 eV and 6.4 at 5.8 eV. It is already over 1 at 0.3 eV, the lowest energy that is looked at, so no onset is given. A clear window, in which it stays under 1 just above the plasmon, is looked for only where the plasmon lies under 5 eV.", "Between 0.5 and 5 eV, a small sphere of it in water absorbs with its most prominent peak at 4.16 eV, where its cross-section for each volume is 63 μm² per μm³ and ε is −1.1 + 5.4i for the polarisation that absorbs most. The sphere's plasmon needs ε₁ near −3.5 and a small ε₂.", "From 4.04 eV to 4.45 eV, ε₁ is negative for one polarisation and positive for another, and that is the widest of several such stretches. But to count as hyperbolic it has to be larger in size than ε₂ in both, and no such range is 0.05 eV wide. Within that stretch it comes nearest at 4.21 eV, where ε is −0.95 + 5.2i across c and 1.0 + 5.5i along c."]}, "run_times": {"this_property": ["r²SCAN single point with independent-particle optics (8 atoms, 512 k-points, 115 bands, k·p interpolation between the k-points): 1.7 min on 4 vCPUs (Intel Xeon)."]}}